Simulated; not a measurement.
{"formula": "La3Cu3In", "space_group": "Cmcm", "property": "relaxed structure and formation energy", "method": {"name": "r²SCAN", "program": "dft", "known_error": "On alloys and other crystals with few anions or none in our tests, it missed measured formation enthalpies by 0.05 eV per atom and volumes by 1.5% on average. Its competing phases and elements may have used any of our builds. Put on one zero, their energies agreed within 0.13 meV per atom in nine of ten, but about one magnetic run in fifty ended in another state."}, "notes": ["A learned potential took the relaxation's first steps, and DFT finished it. No distortion of lower symmetry was looked for, except any that an order of spins or orbitals brings, so the crystal may be unstable against one.", "The hull is built from a list of measured and predicted phases of these elements, in the same method. Most of those were relaxed by a learned potential and then loosely by DFT, which in a few left the potential's cell as it was.", "In our tests the cohesive energies of 22 transition metals missed by 0.4 eV per atom on average, and a compound carries its elements' errors in proportion.", "The states at the Fermi level are averaged over about 0.1 eV.", "A label such as La1 counts that element's sites, in the structure's order.", "The formation energy is relative to double hcp La, fcc Cu and tetragonal In.", "Our list of phases has no other structure of this formula, so none was compared."], "values": {"formation_energy_eV_per_atom": -0.295, "energy_above_hull_meV_per_atom": 34, "cohesive_energy_eV_per_atom": 3.99, "band_gap_eV": 0.0, "states_at_fermi_level_per_eV_per_atom": 0.87, "unenhanced_sommerfeld_coefficient_mJ_per_K2_per_mol_of_atoms": 2.06, "density_g_per_cm3": 7.09, "volume_Å3_per_atom": 24.15, "magnetic_order": "none", "dimensions_of_bonding": 3, "is_polar": false, "nearest_neighbours_Å": {"Cu–Cu": 2.54, "Cu–In": 2.8, "La–Cu": 3.06}, "neighbours": {"La1": "7 Cu (2 at 3.06, 4 at 3.18 and 1 at 3.23 Å), 2 In at 3.57 Å and 6 La (2 at 3.65 and 4 at 3.86 Å)", "La2": "6 Cu at 3.08 to 3.19 Å, 3 In (2 at 3.42 and 1 at 3.49 Å) and 5 La (1 at 3.65, 2 at 3.81 and 2 at 3.86 Å)", "Cu1": "2 Cu at 2.54 Å (115° apart) and 7 La (2 at 3.06, 4 at 3.19 and 1 at 3.23 Å)", "Cu2": "1 Cu at 2.54 Å, 2 In at 2.80 Å and 6 La at 3.08 to 3.18 Å", "In": "4 Cu at 2.80 Å and 8 La (4 at 3.42, 2 at 3.49 and 2 at 3.57 Å) [distorted icosahedron]"}, "lowest_mixture_of_other_formulas": [{"formula": "LaCu2", "space_group": "P6/mmm", "share_of_atoms": 0.643, "formation_energy_eV_per_atom": -0.195, "structure_is_from": "the Materials Project"}, {"formula": "La5In3", "space_group": "I4/mcm", "share_of_atoms": 0.286, "formation_energy_eV_per_atom": -0.547, "structure_is_by_analogy": true}, {"formula": "LaIn", "space_group": "I4/mmm", "share_of_atoms": 0.071, "formation_energy_eV_per_atom": -0.66, "structure_is_from": "our own calculations"}], "energy_above_that_mixture_meV_per_atom": 34}, "structure": {"cell": {"a": 4.455, "b": 10.65, "c": 14.252}, "sites": [["La", "4c", 0, 0.0178, 0.25], ["La", "8f", 0, 0.2979, 0.1022], ["Cu", "4c", 0, 0.7148, 0.25], ["Cu", "8f", 0, 0.4131, 0.5997], ["In", "4a", 0, 0, 0]], "relaxed_in": "r²SCAN", "before_relaxation": {"source": "a calculated one from the Alexandria database", "space_group": "Cmcm", "cell": {"a": 4.456, "b": 10.686, "c": 14.368}, "sites": [["La", "4c", 0, 0.0194, 0.25], ["La", "8f", 0, 0.299, 0.1026], ["Cu", "4c", 0, 0.72, 0.25], ["Cu", "8f", 0, 0.4108, 0.6004], ["In", "4a", 0, 0, 0]]}}, "notes_on_the_results": {"notes": ["The relaxed crystal is itself among the listed phases, one from Alexandria.", "No lower state came from starting with parallel or opposed spins."]}, "run_times": {"relaxation_and_ground_state": ["The learned potential PET-MAD, first guess at the structure, which DFT may not use (14 atoms): 16 s on 4 vCPUs (Intel Xeon).", "r²SCAN single point, 11 runs (14 atoms): from 21 s (96 k-points, light settings) to 2.0 min (96 k-points, spin-polarised, light settings) on 4 vCPUs, summing to 11 min.", "r²SCAN single point, 5 runs: from 14 s (14 atoms, 288 k-points) to 1.7 min (28 atoms, 48 k-points, spin-polarised, light settings) on 16 vCPUs (AMD EPYC), summing to 4.2 min.", "r²SCAN relaxation (14 atoms, 120 k-points, 6 steps): 11 s on 16 vCPUs (AMD EPYC).", "r²SCAN single point with band energies (14 atoms, 180 k-points, bands at 147 k-points): 28 s on 16 vCPUs (AMD EPYC).", "Together these used 2.1 vCPU-hours."]}}